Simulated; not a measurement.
{"formula": "Sc3Cu4Sn4", "space_group": "Immm", "property": "relaxed structure and formation energy", "method": {"name": "r²SCAN", "program": "dft", "known_error": "On alloys and other crystals with few anions or none in our tests, it missed measured formation enthalpies by 0.05 eV per atom and volumes by 1.5% on average. Its competing phases and elements may have used any of our builds. Put on one zero, their energies agreed within 0.13 meV per atom in nine of ten, but about one magnetic run in fifty ended in another state."}, "notes": ["A learned potential took the relaxation's first steps, and DFT finished it. No distortion of lower symmetry was looked for, except any that an order of spins or orbitals brings, so the crystal may be unstable against one.", "The values with spin–orbit coupling rest on a further run, with no atom moved. All the others leave it out.", "The hull is built from a list of measured and predicted phases of these elements, in the same method. Most of those were relaxed by a learned potential and then loosely by DFT, which in a few left the potential's cell as it was.", "In our tests the cohesive energies of 22 transition metals missed by 0.4 eV per atom on average, and a compound carries its elements' errors in proportion.", "The states at the Fermi level are averaged over about 0.1 eV.", "A label such as Sc1 counts that element's sites, in the structure's order.", "The formation energy is relative to hcp Sc (ferromagnetic in r²SCAN, unlike the real metal; the moments lower that metal by about 40 meV per Sc atom), fcc Cu and grey Sn.", "Our list of phases has no other structure of this formula, so none was compared.", "r²SCAN puts grey tin, the reference for Sn, about 0.1 eV per atom too far below white tin, the metal (against the real difference in Mehl et al., arXiv:2010.07168). So a metal's formation energy can be about 0.1 eV too high for each Sn atom, as our fit to measured intermetallics also finds, with a wide scatter. That changes its energy above the hull only where elemental Sn is a competing phase."], "values": {"formation_energy_eV_per_atom": -0.429, "energy_above_hull_meV_per_atom": 68, "cohesive_energy_eV_per_atom": 4.13, "band_gap_eV": 0.0, "states_at_fermi_level_per_eV_per_atom": 0.21, "unenhanced_sommerfeld_coefficient_mJ_per_K2_per_mol_of_atoms": 0.49, "density_g_per_cm3": 6.92, "volume_Å3_per_atom": 18.84, "magnetic_order": "none", "formation_energy_with_spin_orbit_eV_per_atom": -0.429, "band_gap_with_spin_orbit_eV": 0.0, "states_at_fermi_level_with_spin_orbit_per_eV_per_atom": 0.21, "dimensions_of_bonding": 3, "is_polar": false, "nearest_neighbours_Å": {"Cu–Sn": 2.56, "Sc–Sn": 2.95}, "neighbours": {"Sc1": "6 Sn (4 at 2.95 and 2 at 3.04 Å) [octahedron, angles 87 to 93°]", "Sc2": "6 Sn (2 at 3.06 and 4 at 3.14 Å), 6 Cu (2 at 3.07 and 4 at 3.08 Å) and 1 Sc at 3.64 Å", "Cu": "4 Sn (1 at 2.56, 2 at 2.58 and 1 at 2.62 Å), 1 Cu at 2.63 Å and 3 Sc (1 at 3.07 and 2 at 3.08 Å)", "Sn1": "2 Cu at 2.56 Å, 1 Sn at 2.81 Å and 6 Sc (2 at 2.95 and 4 at 3.14 Å)", "Sn2": "6 Cu (4 at 2.58 and 2 at 2.62 Å) and 3 Sc (1 at 3.04 and 2 at 3.06 Å)"}, "lowest_mixture_of_other_formulas": [{"formula": "ScCuSn", "space_group": "F-43m", "share_of_atoms": 0.818, "formation_energy_eV_per_atom": -0.607, "structure_is_by_analogy": true}, {"formula": "Cu", "share_of_atoms": 0.091}, {"formula": "Sn", "share_of_atoms": 0.091}], "energy_above_that_mixture_meV_per_atom": 68}, "structure": {"cell": {"a": 4.287, "b": 6.855, "c": 14.107}, "sites": [["Sc", "2a", 0, 0, 0], ["Sc", "4j", 0.5, 0, 0.3711], ["Cu", "8l", 0, 0.3079, 0.3257], ["Sn", "4h", 0, 0.205, 0.5], ["Sn", "4i", 0, 0, 0.2158]], "relaxed_in": "r²SCAN", "before_relaxation": {"source": "a calculated one from the Open Quantum Materials Database", "space_group": "Immm", "cell": {"a": 4.3, "b": 6.876, "c": 14.22}, "sites": [["Sc", "2a", 0, 0, 0], ["Sc", "4j", 0.5, 0, 0.3715], ["Cu", "8l", 0, 0.3077, 0.3269], ["Sn", "4h", 0, 0.2051, 0.5], ["Sn", "4i", 0, 0, 0.2164]]}}, "notes_on_the_results": {"notes": ["The relaxed crystal is itself among the listed phases, one built by analogy with a form of Y₃Cu₄Sn₄.", "No lower state came from starting with parallel spins."]}, "run_times": {"relaxation_and_ground_state": ["The learned potential PET-MAD, first guess at the structure, which DFT may not use (11 atoms): 11 s on 4 vCPUs (Intel Xeon).", "r²SCAN single point, 5 runs (11 atoms): from 15 s (48 k-points, spin-polarised) to 25 s (432 k-points) on 4 vCPUs (AMD EPYC), summing to 94 s.", "r²SCAN relaxation, 2 runs (11 atoms): 10 s (192 k-points, 5 steps) and 18 s (432 k-points, 4 steps) on 16 vCPUs (AMD EPYC).", "r²SCAN single point with band energies (11 atoms, 240 k-points, bands at 171 k-points): 13 s on 16 vCPUs (AMD EPYC).", "r²SCAN single point with density of states (11 atoms, 135 k-points, 1,080-point k-mesh for the density of states): 12 s on 16 vCPUs (AMD EPYC).", "r²SCAN+SOC single point with density of states (11 atoms, 135 k-points, 1,080-point k-mesh for the density of states): 50 s on 16 vCPUs (AMD EPYC).", "Together these used 34 vCPU-minutes."]}}